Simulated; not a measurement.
{"property": "core-level binding energies and their shifts (XPS)", "surface": "Si(100)-(2×1), with one H on each dimer atom", "species": "Hthd (2,2,6,6-tetramethyl-3,5-heptanedione (enol)), after a reaction on the surface. It has become C11H21O2 (with H from the slab, bonded to the surface's Si). Within the slab 1 Si–H bond opened.", "structure_from": "r²SCAN+rVV10 in our DFT code relaxed it, after a search with a learned potential. That search was for the whole adsorbate and met this product on the way, so other products may lie lower, and the barrier to it wasn't calculated. In that functional it lies at -1.30 eV from the clean slab and the free adsorbate.", "series": ["Core levels of the products of the adsorption of the β-diketones on Si(100)-(2×1), with one H on each dimer atom, changing the end groups", "Core levels of the products of the adsorption of Hthd on the metals, nitrides and oxides that meet in selective deposition, changing the surface", "Core levels of the products of the adsorption of Hthd on Si(100), changing how the surface is ended"], "slab": "The slab was cut from the bulk crystal, with 7 atomic layers and an H-capped back. The lowest 2 layers and their H are held. Its pattern was then repeated in a wider cell. Here its cell has 112 Si, 68 H, 11 C and 2 O in all, on 2.36 nm², which makes 0.42 of the added species per nm². This is the flat monohydride, whereas a wafer that was last cleaned in HF is rougher and richer in H.", "definition": "A binding energy is the energy that takes one electron out of that atom's core shell, with the other electrons relaxed and the nuclei held, as in the main line of an X-ray photoelectron spectrum (XPS). It counts from the clean face's vacuum level, with the substrate's own lines held where they are on the clean face, as spectra are aligned in practice. A measured spectrum counts from the sample's Fermi level, and so lies several eV lower, so it's the distances between the lines here, the substrate's included, that compare with one. A shift is this line less the other, so that a positive one is a higher binding energy. Its initial-state part is the change in the depth of the shell's Kohn–Sham level without a hole, and its final-state part is the rest, which is negative where the hole is better screened. Satellites, multiplets and vibrations are left out.", "method": "Plane-wave PAW DFT in VASP 6.6.1, in r²SCAN, HSE06 and PBEsol, all on that one structure, with a cutoff of 450 eV, real-space projectors, Gaussian smearing of 0.05 eV, a shifted 2×2 mesh, and the Coulomb kernel cut off across the vacuum. The PAW files are Si_GW, H, C and O. Each energy is the difference of two self-consistent total energies, with and without the hole (ΔSCF). The hole is spherical and has no spin, and the rest of the core is frozen. The runs have no spin. The electron leaves the slab. Our own classical correction turns the thin slab, with a hole in every cell, into a thick solid with one hole. It treats the hole as a charge in a layered dielectric (after Komsa and Pasquarello, Phys. Rev. Lett. 110, 095505, 2013), whose permittivity is the slab's own answer to a field in r²SCAN. With a hole the bands' fillings are held, with few or no empty bands, so VASP's warnings of too few bands and of their order are expected. The energy is minimised until a step gains under 3 meV, or for at most 16 steps (twice, if those still gain over 30), in PBEsol from the ground state's orbitals, and then in each other functional from the last one's. That aims at the state which grows out of the ground state, though where the hole pulls an empty level down, electrons can drift into it. HSE06 took one point of that mesh, plus r²SCAN's change from there to the whole mesh. Charges are Bader's, from critic2, and count the hole's own. They're only a rough guide to a shift, since a hole makes its atom's basin swell, and the border between two atoms of one element moves easily. So a species' gain of Bader electrons overstates what the hole draws from the slab, most of all where its atom is bonded to the surface. A bond here is a distance within about 0.4 Å of the sum of two covalent radii.", "scale": "The calculation gives only differences, so each functional is made to match one measured line of each element, which no shift depends on: O 1s at 539.9 eV in H2O gas (as given by Ozaki et al., 2016); C 1s at 290.84 eV in CH4 gas (as given by Wang and Chong, 2025); Si 2p3/2 at 107.1 eV in SiH4 gas (our estimate from the 107.3 eV that Ozaki et al., 2016 give for Si 2p, which we take for the doublet's centre).", "known_errors": "Our lab check was on bare and ended faces of Si, Ge, diamond and SiC, small organic molecules on Si and Ge, and bare III–V faces. r²SCAN missed 31 measured shifts between two lines of one element in one sample by 0.12 eV on average, or 25% of their mean size (HSE06 by 0.12 eV and PBEsol by 0.14 eV), and by 0.6 at most, and had the right sign in 24 of the 25 of 0.2 eV or more. It missed 6 distances between lines of unlike elements by 0.17 eV on average, or 0.06% (HSE06 by 0.16 eV and PBEsol by 0.24 eV), and by 0.3 at most. In a change of those from one species or surface to another it missed by 0.23 eV, or 25% of the changes' mean size. That met our own marks. It had no case like this one, with such a species on this sort of substrate, so these values' errors may be larger. On the molecules by which we chose the PAW files, r²SCAN's shifts differed on average from those of all-electron PySCF, whose whole core relaxes, by 0.03 eV for O (2%; 8 molecules; 0.05 eV in the final-state part alone), 0.05 eV for C (1%; 10 molecules; 0.03 eV in the final-state part alone) and 0.18 eV for Si (7%; 6 molecules; 0.11 eV in the final-state part alone). In tests on a few insulators and semiconductors, a line moved by 0.03 eV on average and 0.16 at most with the holes twice as far apart, at the same coverage (21 holes, in PBEsol); by 0.03 eV on average and 0.10 at most with a thicker slab (9 holes, in PBEsol); by 0.01 eV on average and 0.08 at most with a finer k-mesh (15 holes, in PBEsol); by 0.03 eV on average and 0.13 at most with a cutoff of 600 eV and exact projectors (9 holes, in r²SCAN). No shift of a surface species from a free molecule was checked against measurements, and such a one also has the error of the face's vacuum level. The lines are for this coverage, and include the field of the species in the other cells. In three PBEsol tests outside metals, a quarter of the coverage moved a line by 0.14 to 0.37 eV, or 14 to 27% of the species' change to the vacuum level. A line also depends on its structure: bonds 0.02 Å shorter moved one molecule's Hf 4f by 0.22 eV.", "substrate": {"about": "Its own lines are of a hole on one atom near the clean slab's middle, which is only 4 Å under its outermost atoms, moved by their initial-state shifts to the mean of that element's atoms there.", "binding_energy_eV": {"Si 2p3/2": {"r²SCAN": 103.85, "HSE06": 103.91, "PBEsol": 103.99}}, "standard_deviation_of_those_atoms'_levels_in_r²SCAN_eV": {"Si": 0.17}, "electronic_permittivity_in_the_slab's_middle_in_r²SCAN": 11.3, "change_of_the_vacuum_level_from_the_clean_face's_in_r²SCAN_eV": -0.1}, "lines": [{"line": "O 1s", "atom": "O1", "which_is": "O in C11H21O2, bonded to C, and to Si of the surface", "atoms_like_it_with_itself": 1, "bond_lengths_ang": {"C": [1.45], "surface Si": [1.66]}, "hydrogen_bonds": ["accepted from O, 1.82 Å from the H"], "height_over_the_clean_face's_outermost_heavy_atom_ang": 1.5, "binding_energy_eV": {"r²SCAN": 536.35, "HSE06": 536.3, "PBEsol": 536.44}, "shifts": [{"from": "free Hthd's O bonded to C", "eV": {"HSE06": -0.63, "PBEsol": -0.64}, "initial-state_part_in_r²SCAN_eV": 0.9, "final-state_part_in_r²SCAN_eV": -1.52}], "in_r²SCAN": {"bader_charge_without_and_with_the_hole_e": [-1.39, -0.83], "species'_gain_of_bader_electrons_with_the_hole": 0.21, "correction_for_the_hole's_images_already_included_eV": 1.55}}, {"line": "C 1s", "atom": "C2", "which_is": "C in C11H21O2, bonded to H, O and 2 C", "atoms_like_it_with_itself": 1, "bond_lengths_ang": {"H": [1.1], "O": [1.45], "C": [1.5, 1.55]}, "height_over_the_clean_face's_outermost_heavy_atom_ang": 2.6, "binding_energy_eV": {"r²SCAN": 290.78, "HSE06": 290.86, "PBEsol": 290.78}, "shifts": [{"from": "free Hthd's C bonded to O and 2 C (the one at 292.31 eV in r²SCAN, 1.25, 1.43 and 1.53 Å from its heavy neighbours)", "eV": {"r²SCAN": -1.53, "HSE06": -1.68, "PBEsol": -1.52}, "initial-state_part_in_r²SCAN_eV": -0.24, "final-state_part_in_r²SCAN_eV": -1.29}], "in_r²SCAN": {"bader_charge_without_and_with_the_hole_e": [0.43, -0.59], "species'_gain_of_bader_electrons_with_the_hole": 0.16, "correction_for_the_hole's_images_already_included_eV": 1.66}}, {"line": "O 1s", "atom": "O3", "which_is": "O in C11H21O2, bonded to H and C", "atoms_like_it_with_itself": 1, "bond_lengths_ang": {"H": [0.97], "C": [1.36]}, "hydrogen_bonds": ["donated to O, 1.82 Å from the H"], "height_over_the_clean_face's_outermost_heavy_atom_ang": 3.1, "binding_energy_eV": {"r²SCAN": 537.26, "HSE06": 537.21, "PBEsol": 537.24}, "shifts": [{"from": "free Hthd's O bonded to H and C", "eV": {"r²SCAN": -1.05, "HSE06": -1.07, "PBEsol": -1.1}, "initial-state_part_in_r²SCAN_eV": -0.09, "final-state_part_in_r²SCAN_eV": -0.96}], "in_r²SCAN": {"bader_charge_without_and_with_the_hole_e": [-1.25, -0.76], "species'_gain_of_bader_electrons_with_the_hole": 0.11, "correction_for_the_hole's_images_already_included_eV": 1.75}}, {"line": "C 1s", "atom": "C4", "which_is": "C in C11H21O2, bonded to 2 C and O", "atoms_like_it_with_itself": 1, "bond_lengths_ang": {"C": [1.34, 1.51], "O": [1.36]}, "height_over_the_clean_face's_outermost_heavy_atom_ang": 3.7, "binding_energy_eV": {"r²SCAN": 290.47, "HSE06": 290.55, "PBEsol": 290.49}, "shifts": [{"from": "free Hthd's C bonded to O and 2 C (the one at 292.21 eV in r²SCAN, 1.32, 1.37 and 1.51 Å from its heavy neighbours)", "eV": {"r²SCAN": -1.75, "HSE06": -1.82, "PBEsol": -1.73}, "initial-state_part_in_r²SCAN_eV": -0.67, "final-state_part_in_r²SCAN_eV": -1.08}], "in_r²SCAN": {"bader_charge_without_and_with_the_hole_e": [0.34, -0.6], "species'_gain_of_bader_electrons_with_the_hole": 0.11, "correction_for_the_hole's_images_already_included_eV": 1.8}}, {"line": "C 1s", "atom": "C5", "which_is": "C in C11H21O2, bonded to 3 H and C", "atoms_like_it_with_itself": 6, "bond_lengths_ang": {"H": [1.09, 1.09, 1.09], "C": [1.54]}, "height_over_the_clean_face's_outermost_heavy_atom_ang": 5.8, "binding_energy_eV": {"r²SCAN": 289.42, "HSE06": 289.42, "PBEsol": 289.42}, "shifts": [{"from": "free Hthd's C bonded to 3 H and C (the mean of 6 such atoms, at 290.37 eV in r²SCAN, which lie from 290.15 to 290.46)", "eV": {"r²SCAN": -0.95, "HSE06": -0.98, "PBEsol": -0.97}, "initial-state_part_in_r²SCAN_eV": -0.14, "final-state_part_in_r²SCAN_eV": -0.81}], "in_r²SCAN": {"bader_charge_without_and_with_the_hole_e": [0.07, -1.07], "species'_gain_of_bader_electrons_with_the_hole": 0.07, "range_of_the_like_atoms'_initial-state_shifts_from_this_one_eV": [-0.05, 0.14], "correction_for_the_hole's_images_already_included_eV": 2.02}}, {"line": "C 1s", "atom": "C6", "which_is": "C in C11H21O2, bonded to 4 C", "atoms_like_it_with_itself": 2, "bond_lengths_ang": {"C": [1.53, 1.53, 1.53, 1.55]}, "height_over_the_clean_face's_outermost_heavy_atom_ang": 3.3, "binding_energy_eV": {"r²SCAN": 289.53, "HSE06": 289.58, "PBEsol": 289.64}, "shifts": [{"from": "free Hthd's C bonded to 4 C (the one at 290.72 eV in r²SCAN, 1.53, 1.53, 1.54 and 1.54 Å from its heavy neighbours)", "eV": {"r²SCAN": -1.2, "HSE06": -1.25, "PBEsol": -1.21}, "initial-state_part_in_r²SCAN_eV": 0.0, "final-state_part_in_r²SCAN_eV": -1.2}], "in_r²SCAN": {"bader_charge_without_and_with_the_hole_e": [0.1, -1.0], "species'_gain_of_bader_electrons_with_the_hole": 0.11, "correction_for_the_hole's_images_already_included_eV": 1.75}}, {"line": "C 1s", "atom": "C7", "which_is": "C in C11H21O2, bonded to H and 2 C", "atoms_like_it_with_itself": 1, "bond_lengths_ang": {"H": [1.08], "C": [1.34, 1.5]}, "height_over_the_clean_face's_outermost_heavy_atom_ang": 3.5, "binding_energy_eV": {"r²SCAN": 288.39, "HSE06": 288.42, "PBEsol": 288.48}, "shifts": [{"from": "free Hthd's C bonded to H and 2 C", "eV": {"r²SCAN": -1.33, "HSE06": -1.32, "PBEsol": -1.35}, "initial-state_part_in_r²SCAN_eV": -0.14, "final-state_part_in_r²SCAN_eV": -1.19}], "in_r²SCAN": {"bader_charge_without_and_with_the_hole_e": [0.19, -1.25], "species'_gain_of_bader_electrons_with_the_hole": 0.11, "correction_for_the_hole's_images_already_included_eV": 1.79}}, {"line": "Si 2p3/2", "atom": "Si8", "which_is": "surface Si bonded to 3 Si, and to O of the species", "atoms_like_it_with_itself": 1, "bond_lengths_ang": {"Si": [2.35, 2.37, 2.42], "species O": [1.66]}, "height_over_the_clean_face's_outermost_heavy_atom_ang": 0.0, "binding_energy_eV": {"r²SCAN": 104.76, "HSE06": 104.83, "PBEsol": 104.82}, "shifts": [{"from": "the substrate's own line", "eV": {"r²SCAN": 0.91, "HSE06": 0.92, "PBEsol": 0.83}, "initial-state_part_in_r²SCAN_eV": 0.58, "final-state_part_in_r²SCAN_eV": 0.33}], "in_r²SCAN": {"bader_charge_without_and_with_the_hole_e": [0.87, -0.25], "correction_for_the_hole's_images_already_included_eV": 1.36}}], "agreement_of_the_functionals": {"shifts_whose_sign_they_agree_on": 8, "shifts_whose_sign_they_disagree_on": 0, "their_mean_span": "0.07 eV, or 6% of the shifts' mean size"}, "clean_face's_top_atoms'_binding_energies_in_r²SCAN_eV": ["Si bonded to H and 3 Si, 0.0 Å deep: 104.12", "Si bonded to 4 Si, 1.2 Å deep: 103.87"], "structure": {"about": "In Å, with z along the outward normal. The atoms with lines are numbered, and the rest of the species and the slab's nearest atoms follow.", "cell_ang": [[15.375, 0.0, 0.0], [0.0, 15.375, 0.0], [0.0, 0.0, 26.0]], "atoms": ["O1 0.00 0.00 0.00", "C2 -0.97 -0.26 1.05", "O3 1.82 -1.16 1.58", "C4 0.75 -1.73 2.20", "C5 2.01 -2.13 4.28", "C6 -1.27 1.09 1.76", "C7 -0.52 -1.36 1.96", "Si8 -0.15 -0.63 -1.53", "H -1.91 -0.57 0.57", "C 0.03 1.70 2.29", "C -1.92 2.04 0.76", "C -2.24 0.83 2.91", "C 1.18 -2.80 3.17", "C 2.06 -3.83 2.44", "C -0.01 -3.52 3.80", "H 0.54 1.01 2.97", "H -0.19 2.62 2.84", "H 0.71 1.96 1.48", "H -2.91 1.67 0.46", "H -1.31 2.15 -0.14", "H -2.05 3.03 1.19", "H -1.77 0.24 3.70", "H -3.13 0.31 2.57", "H -2.56 1.79 3.34", "H -1.31 -1.88 2.47", "H 1.47 -0.52 0.94", "H 2.95 -3.36 2.03", "H 2.37 -4.61 3.14", "H 1.51 -4.30 1.63", "H 0.35 -4.28 4.50", "H -0.64 -2.83 4.37", "H -0.62 -4.02 3.05", "H 2.37 -2.88 4.98", "H 1.41 -1.41 4.83", "H 2.87 -1.61 3.86", "H -4.12 -0.13 -0.16", "H 3.69 -3.57 -0.16", "Si 1.76 0.00 -2.77", "Si -2.09 0.00 -2.73", "H -0.11 4.21 -0.14", "Si -0.17 -3.05 -1.55", "H 3.70 -0.06 -0.16", "H -0.18 -3.60 -0.16", "H -4.04 4.16 -0.14", "Si -4.04 -0.63 -1.56", "Si -0.15 4.70 -1.54", "Si -2.09 4.06 -2.74", "Si 3.68 -0.61 -1.54", "Si 1.75 -1.82 -4.25", "Si -2.09 -1.81 -4.24"]}, "run_times": ["the ground state of a slab in VASP, in PBEsol and then r²SCAN, with its answer to a field (193 atoms): 1,350 s on 32 vCPUs (Intel Xeon).", "the ground state of a slab in VASP, in PBEsol and then r²SCAN and then HSE06 (193 atoms): 3,104 s on 16 vCPUs (AMD EPYC).", "a core hole of a slab in VASP, in PBEsol and then r²SCAN, 8 runs (193 atoms): 499 to 663 s each on 32 vCPUs (AMD EPYC, Intel Xeon).", "a core hole of a slab in VASP, in PBEsol and then r²SCAN and then HSE06, 8 runs (193 atoms): 1,527 to 1,899 s each on 16 vCPUs (AMD EPYC, Intel Xeon)."]}